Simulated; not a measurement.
{"formula": "MgRhPt6", "space_group": "P4/mmm", "property": "electric field gradients and quadrupole couplings", "method": {"name": "r²SCAN", "program": "dft", "known_error": "These runs use the DFT code's usual PAW data, as the ground state did."}, "notes": ["The gradients are for atoms at rest. Vzz is the tensor's principal value of largest size. A coupling is the size of eQVzz/h, for the isotope's tabulated quadrupole moment Q (Stone, IAEA, INDC(NDS)-0833, 2021). A site's number counts its element's sites in the structure's order.", "Spin–orbit coupling is left out, which can move the gradients at and beside Pt. In our tests it moved some heavy elements' by next to nothing, and Bi's in Bi₂Se₃ by over half.", "The gradients are those of the magnetic state, whose order, uneven filling of the orbitals or slight distortion can give a site a gradient or an asymmetry that the structure's symmetry forbids. Where it makes a site's atoms differ, the largest is given. An NQR line leaves out the hyperfine field of that order, which would split it.", "The remaining notes are on the crystal's structure and ground state.", "The magnetic orders were compared without spin–orbit coupling, which is strong on Rh, and can change which is lowest.", "r²SCAN can give a metal moments that are too large, or that the real one lacks, and can choose the wrong order."], "caution": "Some of these results are doubtful; see the notes after them.", "structure": {"cell": {"a": 5.533, "c": 3.948}, "sites": [["Mg", "1a", 0, 0, 0], ["Rh", "1c", 0.5, 0.5, 0], ["Pt", "2f", 0, 0.5, 0], ["Pt", "4k", 0.2515, 0.2515, 0.5]], "relaxed_in": "r²SCAN", "starting_structure": "a calculated one from the Alexandria database"}, "values": {"sites": {"Mg": {"Vzz_1e21_V_per_m2": -0.2, "asymmetry": 0.0, "isotope": "25Mg", "quadrupole_coupling_size_MHz": 0.954, "highest_NQR_line_MHz": 0.286}, "Rh": {"Vzz_1e21_V_per_m2": 4.18, "asymmetry": 0.0}, "Pt1": {"Vzz_1e21_V_per_m2": 4.3, "asymmetry": 0.52, "Vzz_axis": "at right angles to c (towards a neighbouring Mg)"}, "Pt2": {"Vzz_1e21_V_per_m2": -2.48, "asymmetry": 0.19, "Vzz_axis": "at right angles to c"}}}, "ground_state": {"method": "r²SCAN", "program": "dft", "energy_above_hull_meV_per_atom": 32, "magnetic_order": "ferromagnetic"}, "notes_on_the_results": {"notes": ["By Löwdin's projections in the DFT code, Pt1's d orbitals hold 9.01 electrons, and dxy + dx²−y² − (dxz + dyz)/2 − dz² is −0.14, with z along the axis of Vzz; Pt2's d orbitals hold 9.01 electrons, and dxy + dx²−y² − (dxz + dyz)/2 − dz² is +0.09, with z along the axis of Vzz. These counts move charge from anions to cations, so they compare only between sites with like neighbours, and to about 0.03 electron. A positive imbalance makes Vzz more positive, but uneven p orbitals, which aren't counted, often outweigh it.", "The gradient at Pt1 and Pt2 is what is left of large parts that cancel.", "At Mg and Rh, a coarser mesh of k-points may change the gradient by up to a quarter, or by 0.04 × 10²¹ V/m² where it is small.", "We haven't compared a gradient at Pt1 and Pt2 with measurement, so the known error doesn't cover it."]}, "run_times": {"this_property": ["r²SCAN single point with electric field gradients (8 atoms, 3,328 k-points, spin-polarised): 29 s on 16 vCPUs (Intel Xeon).", "r²SCAN single point with electric field gradients on a coarser k-mesh as a check (8 atoms, 1,408 k-points, spin-polarised): 62 s on 4 vCPUs (Intel Xeon).", "r²SCAN single point (8 atoms, 784 k-points, spin-polarised): 70 s on 4 vCPUs (AMD EPYC).", "Together these used 17 vCPU-minutes."]}}